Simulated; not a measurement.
{"formula": "Ce4Pd10In21", "space_group": "C2/m", "property": "orbital make-up of the electronic states", "method": {"name": "r²SCAN, with Löwdin's projections of the states", "program": "our DFT code", "known_error": "In our tests on 61 crystals, our DFT code and VASP agreed within 0.05 eV on a centre and 1 point on a share nine times in ten, but another choice of orbitals often changes a share by 10 to 60% of itself, and typically moves a centre by 0.1 eV, or by 0.3 for an early metal's d and 0.7 for a metal's p."}, "notes": ["Our DFT code projects the states on free atoms' orbitals, made orthogonal by Löwdin's method, and our own script averages over energy, so counts and shares are approximate.", "A shell's centre is the mean energy of the middle 80% of its filled states, over all its element's atoms, and its marks are the means around their 10% and 90% points. Its count includes its share of the bonds, so a formally empty shell has one too.", "Energies are from the Fermi level, and states are counted down to −12 eV, or −17 for Ce 5d, In 5s and In 5p. A shell may have gaps between its marks, so its centre is a mean and needn't be a level. Weight in a distant band can pull a mark far out, and the centre too.", "Densities of states are of both spins, and are converged to about 5%, except beside narrow peaks and in dips. Those at the Fermi level are averaged over about 0.1 eV, so beside a steep edge they take in its tail.", "The rest of the states lies in shells that aren't named, such as most elements' outer s, or in no orbital, as between the atoms. Most metals' empty p shells aren't projected on, so their neighbours' counts and shares take in part of that weight.", "The d shell of Ce is wide enough to take in part of the neighbours' states, so its weight in the filled states and at the Fermi level can be too high.", "These states are calculated without spin–orbit coupling, which would split Ce 4f and In 5p.", "The remaining notes are on the crystal's structure and ground state.", "r²SCAN leaves the 4f electron of trivalent Ce at the Fermi level, which can make an insulator a metal. A partly filled 4f shell has several states in r²SCAN, and a calculation can end in one that is up to 0.1 eV per atom above the lowest.", "r²SCAN can give a metal moments that are too large, or that the real one lacks, and can choose the wrong order."], "caution": "The crystal's structure or ground state is in some doubt; see the notes after the results.", "values": {"filled_shells": {"Ce 5d": {"electrons_per_atom": 2.3, "centre_eV": -2.39, "lower_mark_eV": -6.2, "upper_mark_eV": -0.4}, "Ce 4f": {"electrons_per_atom": 1.2, "centre_eV": -0.44, "lower_mark_eV": -1.4, "upper_mark_eV": -0.2}, "Pd 4d": {"electrons_per_atom": 9.3, "centre_eV": -3.34, "lower_mark_eV": -4.6, "upper_mark_eV": -2.1}, "In 5s": {"electrons_per_atom": 1.1, "centre_eV": -5.74, "lower_mark_eV": -8.5, "upper_mark_eV": -1.6}, "In 5p": {"electrons_per_atom": 2.0, "centre_eV": -3.15, "lower_mark_eV": -7.2, "upper_mark_eV": -0.6}}, "states_at_the_fermi_level_per_eV_per_atom": 0.34, "mean_states_per_eV_per_atom_in_ranges_from_the_fermi_level": {"−1.5 to 0 eV": 0.53, "−0.3 to 0 eV": 0.41, "0 to 0.3 eV": 0.34, "0 to 1.5 eV": 0.94}, "shares_at_the_fermi_level_percent": {"In 5p": 43, "Ce 5d": 17, "Ce 4f": 14, "Pd 4d": 13, "In 5s": 9, "the rest": 5}, "states_at_the_fermi_level_per_eV_per_atom_of_its_element": {"Ce 5d": 0.52, "Ce 4f": 0.41, "Pd 4d": 0.16, "In 5s": 0.05, "In 5p": 0.24}}, "structure": {"cell": {"a": 23.32, "b": 4.542, "c": 17.302, "beta": 124.64}, "sites": [["Ce", "4i", 0.2712, 0, 0.6749], ["Ce", "4i", 0.379, 0, 0.1688], ["Pd", "4i", 0.0054, 0, 0.687], ["Pd", "4i", 0.154, 0, 0.3881], ["Pd", "4i", 0.2499, 0, 0.8848], ["Pd", "4i", 0.3649, 0, 0.3953], ["Pd", "4i", 0.4756, 0, 0.8898], ["In", "2a", 0, 0, 0], ["In", "4i", 0.0424, 0, 0.8687], ["In", "4i", 0.1015, 0, 0.4968], ["In", "4i", 0.1153, 0, 0.2044], ["In", "4i", 0.1296, 0, 0.697], ["In", "4i", 0.2018, 0, 0.0013], ["In", "4i", 0.2498, 0, 0.2065], ["In", "4i", 0.2994, 0, 0.4963], ["In", "4i", 0.384, 0, 0.9477], ["In", "4i", 0.436, 0, 0.7039], ["In", "4i", 0.4908, 0, 0.4073]], "relaxed_in": "r²SCAN", "starting_structure": "a measured one from the Crystallography Open Database"}, "ground_state": {"method": "r²SCAN", "program": "our DFT code", "energy_above_hull_meV_per_atom": 0, "magnetic_order": "ferrimagnetic", "kind_of_order_is_decided_in_this_method": false}, "notes_on_the_results": {"notes": ["Within 1.5 eV of the Fermi level the density of states, per eV and atom and averaged over about 0.1 eV, is highest (2.60) at +1.45 eV. Within 1.5 eV of the Fermi level it is lowest (0.33) at +0.20 eV.", "The remaining notes are on the crystal's structure and ground state.", "The magnetic order is undecided, since the lowest states are too close to rank with confidence.", "In its magnetic order, a distortion shifts atoms by up to 0.02 Å, which is averaged out in the structure that is given."]}, "run_times": {"this_property": ["Our DFT code, r²SCAN single point with density of states, with its SCF unconverged (35 atoms, 8×8×8 k-mesh, 15×15×15 k-mesh for the density of states, spin-polarised): 3.2 h on 32 vCPUs (Intel Xeon).", "Our DFT code, r²SCAN single point with density of states, out of memory (35 atoms, 8×8×8 k-mesh, 15×15×15 k-mesh for the density of states, spin-polarised): 4 s on 32 vCPUs (Intel Xeon).", "Our DFT code, r²SCAN single point with density of states (35 atoms, 8×8×8 k-mesh, 15×15×15 k-mesh for the density of states, spin-polarised): 5.0 h on 32 vCPUs (Intel Xeon).", "Together these used 262 vCPU-hours."]}}